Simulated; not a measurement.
{"formula": "Rb2RuO4", "space_group": "Pnma", "property": "effective masses", "method": {"name": "r²SCAN without spin–orbit coupling or phonons, as the bare bands' conductivity masses, averaged over each edge's carriers at 300 K", "program": "The DFT code and BoltzTraP2 26.3.1", "known_error": "We have no test on magnets or on bands as narrow as its electrons' and holes', whose masses depend strongly on the functional, and whose real carriers often hop as small polarons."}, "notes": ["A carrier's mass is the harmonic mean over directions.", "The distance to the next band is the least at one k-point, among the states within 0.1 eV of the edge.", "The masses are averaged over magnetic domains.", "The moments are held in their order, which a real crystal may have lost at 300 K. Another order, even of nearly the same energy, can halve or double a heavy mass.", "Values are capped at 50 mₑ. A heavier mass is only rough, and the interpolation's noise can make it far too light.", "The remaining notes are on the crystal's structure and ground state.", "r²SCAN can choose the wrong magnetic order, or give one to a crystal that really has none."], "caution": "Some of these results are doubtful; see the notes after them.", "values": {"electron_mass_mₑ": 36, "electron_masses_by_direction_mₑ": {"along a": 18, "along b": "over 50", "along c": "over 50"}, "electron_density_of_states_mass_mₑ": 18, "effective_density_of_conduction_states_at_300_K_per_cm3": 1.9e+21, "distance_to_the_next_conduction_band_of_its_spin_eV": 0.0, "hole_mass_mₑ": "over 50", "hole_masses_by_direction_mₑ": {"along b": 43, "along a": "over 50", "along c": "over 50"}, "hole_density_of_states_mass_mₑ": 20, "effective_density_of_valence_states_at_300_K_per_cm3": 2.3e+21, "distance_to_the_next_valence_band_of_its_spin_eV": 0.0}, "structure": {"cell": {"a": 8.098, "b": 6.219, "c": 11.041}, "sites": [["Rb", "4c", 0.007, 0.25, 0.2045], ["Rb", "4c", 0.342, 0.25, 0.9203], ["Ru", "4c", 0.2811, 0.25, 0.5778], ["O", "4c", 0.1956, 0.25, 0.4291], ["O", "4c", 0.4984, 0.25, 0.5758], ["O", "8d", 0.2024, 0.0182, 0.6513]], "relaxed_in": "r²SCAN", "starting_structure": "a calculated one from the Materials Project"}, "ground_state": {"method": "r²SCAN", "program": "dft", "energy_above_hull_meV_per_atom": 0, "magnetic_order": "antiferromagnetic"}, "notes_on_the_results": {"notes": ["Electrons: 18.0 mₑ along a, 54 along b and 110 along c, with a harmonic mean of 35.9. Their density-of-states mass, with all bands and valleys, is 17.6 mₑ. Two bands of one spin meet at the edge.", "Holes: 42.7 mₑ along b, 56 along a and 60 along c, with a harmonic mean of 52. Their density-of-states mass, with all bands and valleys, is 20.2 mₑ. At the edge's own wavevector, the next band of its spin lies 0.01 eV lower. Among the states within 0.1 eV of the edge, that vertical distance falls to zero.", "The gap of these bands, 1.37 eV, is well under HSE06's, 2.69, so their edges may be other states than the real ones, or have other shapes.", "The magnetic cell is twice as large as the crystal's primitive cell. That folds the bands, so the next band can be the same one, brought from another wavevector.", "The interpolation failed our checks on a uniform k-mesh of 54 points, so these masses are from one of 144, with any finer points near the band edges.", "The remaining notes are on the crystal's structure and ground state.", "Learned potentials relaxed some other structures of this formula and put them higher, and DFT didn't calculate them, so one may still be lower.", "Without a U, the gap in r²SCAN of a compound with moments on an open d shell can be several times too narrow.", "The ground state leaves out spin–orbit coupling, which is strong on Ru, and can change or remove the moments, and with them the order and any gap."]}, "run_times": {"this_property": ["r²SCAN single point with band energies, 10 runs (56 atoms, 48 k-points, spin-polarised): from 52 s (bands at 1 k-point) to 9.7 min (bands at 320 k-points) on 16 vCPUs (AMD EPYC), summing to 41 min.", "BoltzTraP2, band interpolation and Boltzmann transport, 2 runs (56 atoms, 32 bands): 4 s (290 irreducible k-points) and 6 s (41 irreducible k-points) on 4 vCPUs (AMD EPYC).", "Together these used 11 vCPU-hours."]}}